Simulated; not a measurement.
{"formula": "CsEuZnSe3", "space_group": "Cmcm", "property": "electric field gradients and quadrupole couplings", "method": {"name": "r²SCAN+rVV10", "program": "dft", "known_error": "In our tests on 74 crystals, none a known magnet or with a U, 83 quadrupole couplings lay typically 10% from the measured ones, but small ones can be far off, and in four salts with nearly degenerate d orbitals Fe's Mössbauer splittings were mostly 1.6 to 3 times too large."}, "notes": ["The gradients are for atoms at rest. Vzz is the tensor's principal value of largest size. A coupling is the size of eQVzz/h, for the isotope's tabulated quadrupole moment Q (Stone, IAEA, INDC(NDS)-0833, 2021). A site's number counts its element's sites in the structure's order.", "Spin–orbit coupling is left out, which can move the gradients at and beside Eu. In our tests it moved some heavy elements' by next to nothing, and Bi's in Bi₂Se₃ by over half.", "The gradients are those of the magnetic state, whose order, uneven filling of the orbitals or slight distortion can give a site a gradient or an asymmetry that the structure's symmetry forbids. Where it makes a site's atoms differ, the largest is given. An NQR line leaves out the hyperfine field of that order, which would split it.", "The remaining notes are on the crystal's structure and ground state.", "r²SCAN puts Eu's filled 4f levels too high, which narrows the gap of a compound of divalent Eu or closes it, and its volume can be 5% too small."], "caution": "Some of these results are doubtful; see the notes after them.", "values": {"sites": {"Cs": {"Vzz_1e21_V_per_m2": 4.69, "asymmetry": 0.67, "isotope": "133Cs", "quadrupole_coupling_size_MHz": 0.389, "highest_NQR_line_MHz": 0.079}, "Eu": {"Vzz_1e21_V_per_m2": null}, "Zn": {"Vzz_1e21_V_per_m2": -3.73, "asymmetry": 0.1, "Vzz_axis": "along c", "isotope": "67Zn", "quadrupole_coupling_size_MHz": 11.0, "highest_NQR_line_MHz": 3.3}, "Se1": {"Vzz_1e21_V_per_m2": -14.8, "asymmetry": 0.84}, "Se2": {"Vzz_1e21_V_per_m2": 11.6, "asymmetry": 0.02}}}, "structure": {"cell": {"a": 4.204, "b": 15.626, "c": 11.234}, "sites": [["Cs", "4c", 0, 0.261, 0.25], ["Eu", "4a", 0, 0, 0], ["Zn", "4c", 0, 0.5412, 0.25], ["Se", "4c", 0, 0.9476, 0.25], ["Se", "8f", 0, 0.3786, 0.5644]], "relaxed_in": "r²SCAN+rVV10", "starting_structure": "a calculated one, made by putting other elements into a structure from the Materials Project or the Crystallography Open Database and relaxing it with the learned potential PET-OMat"}, "ground_state": {"method": "r²SCAN+rVV10", "program": "dft", "energy_above_hull_meV_per_atom": 22, "magnetic_order": "antiferromagnetic", "kind_of_order_is_decided_in_this_method": false}, "notes_on_the_results": {"notes": ["In 10²¹ V/m², Vzz comes out as +2.52 (asymmetry 0.20) at Eu. That isn't given as a value, since the f shell isn't half full, and this calculation can't be relied on for which of its orbitals are filled.", "At Cs, Se1 and Se2, a coarser mesh of k-points may change the gradient by up to a quarter, or by 0.04 × 10²¹ V/m² where it is small.", "Where the asymmetry is near 1, Vzz's sign and axis say little.", "The remaining notes are on the crystal's structure and ground state.", "The magnetic order is undecided, since the lowest states are too close to rank with confidence.", "r²SCAN+rVV10 can choose the wrong magnetic order in a metal."]}, "run_times": {"this_property": ["r²SCAN+rVV10 single point with electric field gradients, 2 runs (24 atoms, spin-polarised): 2.1 min (264 k-points) and 2.3 min (144 k-points) on 16 vCPUs (AMD EPYC)."]}}